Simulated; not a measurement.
{"formula": "BN", "space_group": "P6_3/mmc", "property": "a dopant's or impurity's charge states, levels and formation energy", "of": {"defect": "Pb on B's site"}, "series": ["Guests on B's site in BN (P6_3/mmc)", "Pb on B's site in different crystals"], "results": {"r²SCAN+rVV10": {"method": {"name": "r²SCAN+rVV10 supercell at one k-point, searched from several starting structures in PBEsol, corrected for its size, and set against HSE06's band edges, with the energies of the states that are stable or nearly so from a larger supercell of 200 atoms", "program": "VASP 6.6.1 for the supercells and the alignment of the band edges, and our DFT code for the host's permittivities, gap in HSE06 and competing phases, with our own scripts for the search, the relaxations and the size correction", "known_error": "As it's run here, 16 levels of single donors were 0.12 eV from measured ones on average, or 39% of their mean depth. It gave no value for 4 more, which may be the harder ones. The tests of the method as it's run here weren't blind: the calculation, and our rules for which values count, were refined after results on those cases had been seen, though nothing was fitted to them. With earlier builds and no larger supercell, a blind test missed our pass mark on 20 donors, whose depths were 0.15 eV from measured ones on average (75% of the mean depth). Localised holes have come out as much as 0.8 eV too deep, which for Zn in Ga₂O₃ was 108% of the measured depth. Formation energies were checked only for 8 interstitial 3d metals in Si, and were 0.43 eV (16%) from measured ones on average, and mostly too low.", "formation_energies": "They are VASP's, all lowered by 0.01 eV, which is our DFT code's difference from it on single points at a charge of −1, each with its own elements. That is because VASP's PAW files here are lighter."}, "values": {"host_band_gap_in_HSE06_eV": 5.51, "stable_charges": [1, 0, -1], "transition_levels": [{"charges": "+1/0", "above_valence_band_eV": null, "below_conduction_band_eV": null}, {"charges": "0/-1", "rests_on": "the carrier's orbital in the distorted cell without it, which avoids self-interaction", "above_valence_band_eV": 2.27, "below_conduction_band_eV": 3.24, "kind": "hole localised at the defect"}], "formation_energy_with_fermi_level_at_valence_band_top_eV": {"+1": 6.05, "0": 6.99, "-1": 9.26, "-2": 14.94, "-3": 21.07}, "formation_energy_with_fermi_level_in_mid_gap_eV": 6.5, "growth_for_these_energies": {"favours_the_defect": "most", "chemical_potentials_from_elements_at_0_K_eV": {"Pb": 0.0, "B": -1.77}, "in_equilibrium_with": ["N₂ gas at 1000 K and 1 bar", "elemental Pb"]}, "unpaired_electrons": {"+1": 0, "0": 1, "-1": 0}, "capture_of_a_carrier": {"charge_before": 0, "captures": "electron", "zero_phonon_line_eV": 3.24, "relaxation_energy_eV": 0.63, "mean_phonon_energy_meV": null, "huang_rhys_factor": null, "classical_barrier_to_nonradiative_capture_eV": null, "emission_peak_if_radiative_eV": 2.61, "emission_width_at_300_K_eV": null}}, "bader_charges": {"method": "Bader's partition of r²SCAN+rVV10's density in our DFT code, on VASP's structures and spins, in units of e. They are usually much smaller than formal charges.", "by_the_cell's_charge": {"+1": {"guest": 1.76, "atom_that_it_replaces": 2.31, "nearest_neighbours": [{"element": "N", "count": 4, "mean_charge": -2.0, "in_the_perfect_crystal": -2.31}]}, "−1": {"guest": 1.12, "atom_that_it_replaces": 2.31, "nearest_neighbours": [{"element": "N", "count": 3, "mean_charge": -2.14, "in_the_perfect_crystal": -2.31}]}}}, "second_code": {"method": "Our DFT code repeated the stable states in r²SCAN+rVV10 as single points on VASP's structures and spins, with its own PAW files and its own energies of the elements. It then searched each for a lower electronic state, with the spin free and the atoms held. The structures, the band edges, any change in a larger supercell and any hydrogen-like estimate are taken from the first calculation, so those aren't checked. For a localised carrier only the closed shell at its structure was repeated, since its energy is taken from that.", "levels_above_valence_band": {"(0/−1)": {"VASP_eV": 2.27, "dft_eV": 2.25, "difference_as_percent_of_the_gap": -0.5}}, "formation_energy_from_the_elements_in_mid_gap": {"VASP_eV": 8.29, "dft_eV": 8.28, "difference_as_percent": -0.2}, "search_by_charge": {"+1": "It found no state more than 0.05 eV lower.", "−1": "It found no state more than 0.05 eV lower."}}}, "HSE06": {"method": {"name": "HSE06 supercell at one k-point, with the atoms relaxed from where r²SCAN+rVV10 left them after a search in PBEsol, and corrected for its size, with r²SCAN+rVV10's changes of energy in a larger supercell of 200 atoms", "program": "Our DFT code, after the semilocal runs in VASP 6.6.1, with our own scripts for the search, the relaxations and the size correction", "known_error": "As it's run here, 19 levels of single donors were 0.10 eV from measured ones on average, or 32% of their mean depth. It gave no value for 1 more, which may be the harder ones. The tests of the method as it's run here weren't blind: the calculation, and our rules for which values count, were refined after results on those cases had been seen, though nothing was fitted to them. With an earlier build of VASP, no larger supercell and the atoms held, a blind test missed our pass mark on 20 donors, whose depths were 0.13 eV from measured ones on average (59% of the mean depth). It usually binds a localised hole less deeply than the study in r²SCAN does."}, "values": {"host_band_gap_eV": 5.51, "stable_charges": [1, 0, -1], "transition_levels": [{"charges": "+1/0", "above_valence_band_eV": 1.35, "below_conduction_band_eV": 4.17}, {"charges": "0/-1", "above_valence_band_eV": 2.13, "below_conduction_band_eV": 3.38}], "capture_of_a_carrier": {"charge_before": 0, "captures": "electron", "zero_phonon_line_eV": 3.38, "relaxation_energy_eV": 0.69, "mean_phonon_energy_meV": 97, "huang_rhys_factor": null, "classical_barrier_to_nonradiative_capture_eV": 2.62, "emission_peak_if_radiative_eV": 2.69, "emission_width_at_300_K_eV": 0.63}}}, "DD-RSH-CAM": {"method": {"name": "DD-RSH-CAM supercell at one k-point, with the atoms relaxed from where r²SCAN+rVV10 left them after a search in PBEsol, and corrected for its size, with r²SCAN+rVV10's changes of energy in a larger supercell of 200 atoms", "program": "Our DFT code, after the semilocal runs in VASP 6.6.1, with our own scripts for the search, the relaxations and the size correction", "known_error": "As it's run here, 20 levels of single donors were 0.15 eV from measured ones on average, or 50% of their mean depth, and mostly too deep. The tests of the method as it's run here weren't blind: the calculation, and our rules for which values count, were refined after results on those cases had been seen, though nothing was fitted to them. With an earlier build of VASP, no larger supercell and the atoms held, a blind test missed our pass mark on 17 donors, whose depths were 0.19 eV from measured ones on average (79% of the mean depth). Localised holes have come out over 1 eV too deep, which for Li in MgO is over 150% of the measured depth."}, "values": {"host_band_gap_eV": 6.73, "stable_charges": [1, 0, -1, -2], "transition_levels": [{"charges": "+1/0", "above_valence_band_eV": 2.09, "below_conduction_band_eV": 4.64}, {"charges": "0/-1", "above_valence_band_eV": 3.01, "below_conduction_band_eV": 3.72}, {"charges": "-1/-2", "above_valence_band_eV": 6.65, "below_conduction_band_eV": 0.08}], "capture_of_a_carrier": {"charge_before": 0, "captures": "electron", "zero_phonon_line_eV": 3.72, "relaxation_energy_eV": 0.65, "mean_phonon_energy_meV": 111, "huang_rhys_factor": null, "classical_barrier_to_nonradiative_capture_eV": 3.61, "emission_peak_if_radiative_eV": 3.07, "emission_width_at_300_K_eV": 0.64}}}}, "agreement": "The functionals r²SCAN+rVV10, HSE06 and DD-RSH-CAM agree that this defect can turn positive (a donor level) or negative (an acceptor level), but not on its charges: in r²SCAN+rVV10 and HSE06 it is stable at a charge of +1, 0 and −1; in DD-RSH-CAM at +1, 0, −1 and −2. A level counts here however deep it is, and needn't dope the crystal. Of the levels that can be compared, (0/−1) differs most: r²SCAN+rVV10, HSE06 and DD-RSH-CAM put it 41%, 39% and 45% of the way up their gaps, and differ by 6% of the gap. Levels that aren't settled in r²SCAN+rVV10 are left out of this comparison, and may differ more. These results aren't independent: the hybrids start from r²SCAN+rVV10's structures and spins, or from each other's, and try no other charge, and r²SCAN+rVV10 takes HSE06's band edges.", "formation_energy_from_the_elements_in_mid_gap": {"about": "The guest comes from its element at 0 K, and any atom that it replaces returns to its own, so no compound limits their chemical potentials. The Fermi level is in the middle of HSE06's gap, and each method has its own lowest charge there. The elements have r²SCAN's structures and magnetic orders in each method, but for weak moments and moves worth under 0.05 eV, and any change that r²SCAN found in a larger supercell is added in each. Unless it's noted otherwise, the r²SCAN and rev-vdW-DF2 values are VASP's, shifted by our DFT code's difference from it on single points in r²SCAN. The HSE06 value comes from the same code and supercells as its levels, with no dispersion forces. The rev-vdW-DF2 value comes from single points in VASP on r²SCAN's structures and spins, at each charge within 0.5 eV of the lowest in r²SCAN. HSE06's and rev-vdW-DF2's formation energies haven't been checked against measurements.", "r²SCAN+rVV10": {"program": "VASP, shifted towards our DFT code", "charge": -1, "energy_eV": 8.28}, "HSE06": {"program": "our DFT code", "charge": -1, "energy_eV": 8.8, "by_charge_with_fermi_level_at_valence_band_top_eV": {"+1": 8.08, "0": 9.43, "−1": 11.56}}, "rev-vdW-DF2": {"program": "VASP, shifted towards our DFT code", "charge": -1, "energy_eV": 8.0}, "agreement": {"on_the_sign": "they agree", "spread_eV": 0.8, "spread_as_percent_of_the_mean_size": 10}}, "explaining_quantities": {"about": "These are for the first supercell, and the charges that came out stable, except those whose energy is only an estimate. Each functional relaxes from the last one's structure, and stops once it's predicted to gain under 8 meV more (16 in r²SCAN, after its first step), so distances may be a few hundredths of an Å off its own minimum, or still the last one's. One k-point can split bonds that should be equal, by as much as 6% for a soft centre in a narrow gap, and so a splitting of that size doesn't show a real distortion. A guest's move off its site may be false too. Orbitals are Kohn–Sham ones at the supercell's one k-point, which misses the band edges, and count from that functional's own valence-band top with no correction for the cell's charge, so they aren't transition levels. The nearest atoms needn't all be bonded.", "host_band_edges_on_r²SCAN+rVV10's_structure_with_the_mean_potentials_aligned": {"r²SCAN+rVV10": {"valence_band_top_eV": 0.0, "conduction_band_bottom_eV": 4.76}, "HSE06": {"valence_band_top_eV": -0.55, "conduction_band_bottom_eV": 4.96}}, "host_static_permittivity_in_r²SCAN_principal_values": [3.2, 6.3, 6.3], "r²SCAN+rVV10": {"moments_and_shares": "within VASP's atomic spheres", "nearest_atoms_of_the_replaced_atom_Å": {"N": [1.44, 1.44, 1.44]}, "by_charge": {"+1": {"nearest_atoms_Å": {"N": [2.02, 2.02, 2.02, 2.31]}, "guest_off_its_site_Å": 1.21, "largest_move_of_a_host_atom_Å": 0.3, "the_cell's_moment_μB": 0, "highest_filled_orbital": {"eV": 0.0, "percent_on_the_guest": 1}, "lowest_empty_orbital": {"eV": 1.75, "percent_on_the_guest": 39}}, "0": {"nearest_atoms_Å": {"N": [2.16, 2.26, 2.3]}, "guest_off_its_site_Å": 1.2, "largest_move_of_a_host_atom_Å": 0.67, "percent_of_the_trapped_carrier_on_the_guest": 2}, "-1": {"nearest_atoms_Å": {"N": [2.15, 2.15, 2.41], "B": [2.67]}, "guest_off_its_site_Å": 1.07, "largest_move_of_a_host_atom_Å": 1.19, "the_cell's_moment_μB": 0, "highest_filled_orbital": {"eV": 0.69, "percent_on_the_guest": 14}, "lowest_empty_orbital": {"eV": 4.74, "percent_on_the_guest": 23}}}}, "HSE06": {"moments_and_shares": "Hirshfeld's and Voronoi's, in our DFT code", "nearest_atoms_of_the_replaced_atom_Å": {"N": [1.44, 1.44, 1.44]}, "by_charge": {"+1": {"nearest_atoms_Å": {"N": [1.98, 1.99, 1.99, 2.27]}, "guest_off_its_site_Å": 1.16, "largest_move_of_a_host_atom_Å": 0.28, "the_cell's_moment_μB": 0, "highest_filled_orbital": {"eV": -0.07, "percent_on_the_guest": 0}, "lowest_empty_orbital": {"eV": 3.02, "percent_on_the_guest": 33}}, "0": {"nearest_atoms_Å": {"N": [2.07, 2.09, 2.09]}, "guest_off_its_site_Å": 1.0, "largest_move_of_a_host_atom_Å": 0.48, "the_cell's_moment_μB": 1, "moment_on_the_guest_μB": 0.33, "highest_filled_orbital": {"eV": 0.87, "percent_on_the_guest": 28}, "lowest_empty_orbital": {"eV": 2.25, "percent_on_the_guest": 32}}, "-1": {"nearest_atoms_Å": {"N": [2.12, 2.13, 2.36]}, "guest_off_its_site_Å": 0.99, "largest_move_of_a_host_atom_Å": 1.17, "the_cell's_moment_μB": 0, "highest_filled_orbital": {"eV": 0.85, "percent_on_the_guest": 23}, "lowest_empty_orbital": {"eV": 5.54, "percent_on_the_guest": 12}}}}, "DD-RSH-CAM": {"moments_and_shares": "Hirshfeld's and Voronoi's, in our DFT code", "nearest_atoms_of_the_replaced_atom_Å": {"N": [1.44, 1.44, 1.44]}, "by_charge": {"+1": {"nearest_atoms_Å": {"N": [1.99, 1.99, 1.99, 2.25]}, "guest_off_its_site_Å": 1.14, "largest_move_of_a_host_atom_Å": 0.27, "the_cell's_moment_μB": 0, "highest_filled_orbital": {"eV": -0.08, "percent_on_the_guest": 0}, "lowest_empty_orbital": {"eV": 4.28, "percent_on_the_guest": 33}}, "0": {"nearest_atoms_Å": {"N": [2.05, 2.06, 2.07]}, "guest_off_its_site_Å": 0.97, "largest_move_of_a_host_atom_Å": 0.43, "the_cell's_moment_μB": 1, "moment_on_the_guest_μB": 0.34, "highest_filled_orbital": {"eV": 1.08, "percent_on_the_guest": 31}, "lowest_empty_orbital": {"eV": 3.57, "percent_on_the_guest": 34}}, "-1": {"nearest_atoms_Å": {"N": [2.12, 2.12, 2.34]}, "guest_off_its_site_Å": 0.94, "largest_move_of_a_host_atom_Å": 1.15, "the_cell's_moment_μB": 0, "highest_filled_orbital": {"eV": 1.05, "percent_on_the_guest": 27}, "lowest_empty_orbital": {"eV": 6.75, "percent_on_the_guest": 13}}, "-2": {"nearest_atoms_Å": {"N": [2.15, 2.49, 2.5]}, "guest_off_its_site_Å": 0.93, "largest_move_of_a_host_atom_Å": 1.12, "the_cell's_moment_μB": 1, "moment_on_the_guest_μB": 0.4, "highest_filled_orbital": {"eV": 4.15, "percent_on_the_guest": 35}, "lowest_empty_orbital": {"eV": 6.28, "percent_on_the_guest": 25}}}}}, "structure": {"host": {"relaxed_in": "r²SCAN+rVV10", "relaxed_by": "our DFT code", "cell": {"a": 2.501, "c": 6.529}, "sites": [["B", "2c", "1/3", "2/3", 0.25], ["N", "2d", "1/3", "2/3", 0.75]], "starting_structure": "a measured one from the Crystallography Open Database"}, "defect_in_r²SCAN+rVV10": {"supercell_vectors_Å": [[3.751, -6.497, 6.529], [-7.502, 0.0, 6.529], [-5.001, -8.662, 0.0]], "the_16_nearest_atoms_from_the_guest_by_charge_Å": {"+1": [["N", -1.47, -0.84, 1.1], ["N", -0.03, 1.65, 1.17], ["N", 1.41, -0.84, 1.18], ["N", -0.02, -0.01, -2.31], ["B", 1.27, -0.76, -2.34], ["B", -0.03, 1.49, -2.35], ["B", -1.32, -0.76, -2.35], ["B", 2.56, -0.02, 1.27], ["B", 1.25, 2.22, 1.3], ["B", 1.28, -2.24, 1.24], ["B", -1.31, 2.23, 1.25], ["B", -1.32, -2.23, 1.25], ["B", -2.61, -0.02, 1.22], ["N", 2.48, 1.43, 1.24], ["N", -2.53, 1.44, 1.17], ["N", -0.02, -2.9, 1.2]], "0": [["N", 0.01, 1.91, -1.0], ["N", 1.38, -0.46, -1.73], ["N", -1.36, -0.45, -1.8], ["N", 0.01, 0.37, 2.77], ["B", 1.31, -1.87, -1.61], ["B", -1.25, -1.86, -1.67], ["B", -1.25, -0.36, 2.59], ["B", 1.26, -0.36, 2.6], ["B", 2.53, 0.35, -1.44], ["B", -2.5, 0.37, -1.49], ["N", 0.02, -2.57, -1.59], ["B", -1.22, 2.56, -1.14], ["B", 1.25, 2.54, -1.17], ["B", 0.0, 1.81, 2.54], ["N", -2.47, 1.8, -1.24], ["N", 1.26, -1.81, 2.46]], "-1": [["N", -0.4, 1.85, -1.01], ["N", -1.77, -0.52, -1.11], ["N", 1.07, -0.57, -2.09], ["B", 0.91, -1.94, -1.59], ["B", 2.17, 0.25, -1.57], ["N", -0.44, 0.3, 2.81], ["B", -1.71, -1.9, -1.28], ["B", 0.83, -0.44, 2.73], ["B", 0.83, 2.48, -1.22], ["N", -0.4, -2.6, -1.39], ["N", 2.09, 1.71, -1.35], ["B", -2.93, 0.26, -1.0], ["B", -1.65, 2.47, -0.95], ["B", -1.68, -0.43, 2.6], ["B", -0.43, 1.74, 2.61], ["N", 0.82, -1.88, 2.63]]}}}, "notes": {"on all the methods": ["Charges from +1 to −3 were calculated, in a supercell of 96 atoms whose images lie 9.9 Å apart. There, at one mean-value k-point, away from Γ, VASP relaxed 64 defect structures with PBEsol, and then, with r²SCAN+rVV10, the best at each charge that the defect held. A relaxation stops, often at its first step in the second functional, once it is predicted to gain under 4 meV more in the first or 8 meV in the second (16 after its first step), and that gain is counted. One that runs out of steps may have up to 50 meV left. The size correction (after Kumagai and Oba) uses a static permittivity of 3.2 to 6.3 by axis. Of the structures in PBEsol, 40 began from random distortions, at charges of +1, 0, −1 and −2. Where PBEsol left other forms near the best there, the lowest few were relaxed in r²SCAN+rVV10 too. Last, eight in PBEsol began from the best structure of a nearby charge. That stage found no clearly lower state that is counted. Since the first supercell's size can decide between close structures, two more of them, at a charge of −1, were relaxed in r²SCAN+rVV10 in a larger one too. No clearly lower state came of that.", "Only the nearest neighbours are listed, so longer bonds may be left out.", "Every value leaves out spin–orbit coupling, which in r²SCAN+rVV10 hardly changes the host's gap.", "The host was relaxed with its symmetry kept. On a coarser k-mesh that both codes took, VASP's gap with the supercell's PAW files differs from our DFT code's in HSE06 by −0.008 eV (−0.1%), and in DD-RSH-CAM by −0.008 eV (−0.1%).", "DD-RSH-CAM's share of exact exchange comes from the electronic permittivity in r²SCAN, and wasn't made self-consistent. Fitted to the screening in the random-phase approximation on r²SCAN's bands, its inverse range is 1.42 Å⁻¹.", "The search can still miss a lower structure. In 91 settled defects of a random sample, twelve further random starting structures at each charge that they held lowered the least energy at some Fermi level by over 0.1 eV in 11, in r²SCAN's first supercell. The median of those falls was 0.4 eV (17% of the gap), and the largest 1.9 eV. Counting unstable charges too, 27 of 424 states fell by over 0.1 eV. This record's values include no such further random structures.", "To scale any error here, 0.1 eV is 1.8% of this crystal's gap in HSE06. The tests and other runs of ours that the methods' notes cite mostly used earlier builds of the programs."], "on r²SCAN+rVV10": ["Aligned by the mean electrostatic potential, HSE06's valence-band top lies 0.55 eV below r²SCAN+rVV10's, and its conduction-band bottom 0.21 eV above r²SCAN+rVV10's, whose gap is 4.76 eV with the supercell's settings. Unless it is said below, a deep level stays put while those edges move, so its depth changes by that edge's shift.", "With r²SCAN+rVV10, VASP also relaxed the states that are stable or nearly so in a larger supercell, of 200 atoms whose images lie 12.5 Å apart, and corrected them likewise. That changed their energies by −0.07 eV at +1, 0.00 eV at 0, −0.11 eV at 0 with the hole trapped, −0.08 eV at −1 and −0.21 eV at −2. The results include those changes, while the structures are the first cell's. Any other charge takes the change of the nearest one that was repeated without a trapped carrier. Counting from the valence-band top, the first cell alone gave (+1/0) unsettled at 0.98 eV; (0/−1) at 2.24 eV.", "The level (+1/0) isn't settled, since if the localised hole comes out too deep, it comes out too near the valence band. The crossing (+1/−1) doesn't depend on that, and lies 1.60 eV above the valence-band top. At the level (0/−1) the hole is localised on a pair of N that were 3.00 Å apart. Its energy is taken from the orbital that it empties, in the distorted cell with that orbital filled, since r²SCAN would spread it out, and moves with the valence-band top from r²SCAN to HSE06.", "At a charge of +1, it has 4 N at 2.02 to 2.31 Å, where B had 3 N at 1.44 Å, and lies 1.2 Å off the site. At a charge of −1, it has 3 N at 2.15 to 2.41 Å, where B had 3 N at 1.44 Å, and lies 1.1 Å off the site, and one N atom has moved 1.2 Å off its site. At a charge of 0 the defect has the localised hole. It is shared by two N, which close from 3.00 to 2.74 Å and hold 44% and 28% of its orbital. A bond breaks between one B and one N, which part from 1.67 to 2.82 Å.", "At a charge of −3 it or the atoms near it can rearrange, but the best such structure that was found misses being stable by 0.78 eV where it comes nearest: it has 3 N at 2.25 to 2.69 Å and 1 B at 2.73 Å, where B had 3 N at 1.44 Å and 1 B at 2.50 Å (of which 1 N is now 2.77 Å away), and lies 1.2 Å off the site, and 2 N atoms have moved 1.2 Å off their sites.", "At a charge of 0 the defect can capture an electron from the conduction-band bottom, which frees 3.24 eV. The atoms then move, by 8.1 amu^½ Å in mass-weighted distance, and give 0.63 eV to phonons, so the emission peaks at 2.61 eV. That relaxation includes its change of +0.09 eV from the first supercell to the larger one in r²SCAN+rVV10. Of the first supercell's 0.54 eV, 0.17 eV is the correction for the cell's size, mostly for the ions' polarisation beyond it. The motion and its forces are only those within the cell. Any error in HSE06's gap passes into these energies. So this capture's relaxation probably includes a step from one well to another, which one pair of parabolas doesn't describe, and no phonon energy, Huang–Rhys factor, barrier or width is given. In our tests of an earlier version of this method in GaN, emission peaks were 0.15 to 0.9 eV too low, or 4 to 26% of its gap.", "Each layer's mean position in its plane was held, since in a supercell one defect can make whole layers slide, as it couldn't in a large crystal. Spin–orbit coupling is left out, and could move a level in the 6p shell of Pb by half an eV or more, though hardly one in its 6s shell.", "These numbers aren't settled, and are only for information. Counted from the valence-band top, the runs put the level (+1/0) at 0.94 eV.", "N₂ is taken as no richer than at 1000 K and 1 bar, and all else is at 0 K.", "The supercell's shape and volume were held, and the strain around this Pb reaches its images, so the formation energies may be too high or too low.", "The size correction reaches 2.3 eV in the first supercell, so the energy at a charge of −3 is less sure. HSE06 often makes so wide a gap too narrow, by a few tenths of an eV or, in the widest, by over 2 eV, so levels may lie further from one edge or both than is given, and one just inside the true gap may be missed. The edges' error also passes into the formation energies of charged states, and of those with a shallow or localised carrier.", "The chemical potentials rest on energies at 0 K in r²SCAN+rVV10, by our DFT code, of the elements, the host and any competing phases, each relaxed within its symmetry and searched for lower magnetic states in small cells. Those phases were picked from lists of known and predicted crystals by earlier calculations and learned potentials' estimates, so one may have been missed. Unmeasured cells that seem to be only the host with a little of the guest weren't counted."], "on HSE06": ["Our DFT code then relaxed the perfect cell and six of the defect's structures in HSE06, on the same lattice but without dispersion forces. The perfect cell's atoms hardly moved. The valence-band top is the perfect cell's highest level, moved by HSE06's step from its k-point to the true top, and the gap of 5.5 eV is HSE06's by our DFT code.", "At each structure's end our DFT code searched for a lower electronic state, with the net spin free. The atoms were held in that search, so it can miss a state that is lower only once they have moved. For the states that count it found none more than 0.03 eV lower.", "With r²SCAN+rVV10, VASP also relaxed the states that are stable or nearly so in a larger supercell, of 200 atoms whose images lie 12.5 Å apart, and corrected them likewise. That changed their energies by −0.07 eV at +1, −0.11 eV at 0, −0.08 eV at −1 and −0.21 eV at −2. HSE06 wasn't run in that cell, and its energies at those charges are given the same changes. Any other charge takes the change of the nearest one that was repeated without a trapped carrier. Where its own hole is spread and not trapped, that state takes the change of the one without it.", "As the Fermi level rises through the gap, the defect's charge goes from +1 to 0, then −1. (+1/0) lies 1.35 eV above the valence-band top and 4.17 eV below the conduction-band bottom. (0/−1) lies 2.13 eV above the valence-band top and 3.38 eV below the conduction-band bottom.", "Counting from the valence-band top, the study from r²SCAN+rVV10's energies, in the same gap, has (+1/0) unsettled at 0.94 eV; (0/−1) at 2.27 eV. That study's energy at a charge of 0 isn't plain r²SCAN's, whose self-interaction tends to spread a carrier. The trapped hole's energy is taken from its orbital, as calculated in the same structure without that carrier.", "At a charge of +1, it has 4 N at 1.98 to 2.27 Å, where B had 3 N at 1.44 Å, and lies 1.2 Å off the site. At a charge of 0, with one unpaired electron and 46% of the atoms' spin on one Pb and one N, it has 3 N at 2.07 to 2.09 Å, where B had 3 N at 1.44 Å, and lies 1.0 Å off the site. At a charge of −1, it has 3 N at 2.12 to 2.36 Å, where B had 3 N at 1.44 Å, and lies 1.0 Å off the site, and one N atom has moved 1.2 Å off its site.", "The defect's own relaxation in HSE06 gained 0.05 eV at +1, 0.05 eV at 0, 0.05 eV at −1, 0.05 eV at −2 and 0.05 eV at −3. With self-interaction taken out, the study in r²SCAN traps a hole 2.27 eV from the valence-band top, at a charge of 0. Methods can differ by half an eV or more on such a carrier, even on one structure.", "At a charge of 0 the defect can capture an electron from the conduction-band bottom, which frees 3.38 eV. The atoms then move, by 6.4 amu^½ Å in mass-weighted distance, and give 0.69 eV to phonons, so the emission peaks at 2.69 eV. That relaxation includes its change of +0.09 eV from the first supercell to the larger one in r²SCAN+rVV10. Of the first supercell's 0.60 eV, 0.18 eV is the correction for the cell's size, mostly for the ions' polarisation beyond it. The motion and its forces are only those within the cell. By the forces that set off that motion, the phonons' mean energy is 97 meV. That makes the band 0.61 eV wide at half its height in the cold, and 0.63 eV at 300 K. The two states' parabolas cross 2.6 eV up, which is the classical barrier to capture without light. Any error in HSE06's gap passes into these energies. Stiff modes rule the phonons' mean energy, and far softer ones the atoms' motion, so that Huang–Rhys factor can't be trusted. This hybrid's light, as it's calculated here, wasn't checked against measurement.", "Each layer's mean position in its plane was held, since in a supercell one defect can make whole layers slide, as it couldn't in a large crystal. Spin–orbit coupling is left out, and could move a level in the 6p shell of Pb by half an eV or more, though hardly one in its 6s shell.", "HSE06 often makes so wide a gap too narrow, by a few tenths of an eV or, in the widest, by over 2 eV, so levels may lie further from one edge or both than is given, and one just inside the true gap may be missed."], "on DD-RSH-CAM": ["Our DFT code then relaxed the perfect cell and six of the defect's structures in DD-RSH-CAM, on the same lattice but without dispersion forces. The perfect cell's atoms hardly moved. The valence-band top is the perfect cell's highest level, moved by DD-RSH-CAM's step from its k-point to the true top, and the gap of 6.7 eV is DD-RSH-CAM's by our DFT code. DD-RSH-CAM's share of exact exchange falls from 100% at short range to 26% at long range, which is the inverse of the crystal's electronic permittivity, and is half way between at 0.3 Å.", "At each structure's end our DFT code searched for a lower electronic state, with the net spin free. The atoms were held in that search, so it can miss a state that is lower only once they have moved. For the states that count it found none more than 0.03 eV lower.", "With r²SCAN+rVV10, VASP also relaxed the states that are stable or nearly so in a larger supercell, of 200 atoms whose images lie 12.5 Å apart, and corrected them likewise. That changed their energies by −0.07 eV at +1, −0.11 eV at 0, −0.08 eV at −1 and −0.21 eV at −2. DD-RSH-CAM wasn't run in that cell, and its energies at those charges are given the same changes. Any other charge takes the change of the nearest one that was repeated without a trapped carrier. Where its own hole is spread and not trapped, that state takes the change of the one without it.", "As the Fermi level rises through the gap, the defect's charge goes from +1 to 0, then −1, then −2. (+1/0) lies 2.09 eV above the valence-band top and 4.64 eV below the conduction-band bottom. (0/−1) lies 3.01 eV above the valence-band top and 3.72 eV below the conduction-band bottom. (−1/−2) lies 6.65 eV above the valence-band top and 0.08 eV below the conduction-band bottom.", "Counting from the valence-band top, the study from r²SCAN+rVV10's energies, in HSE06's gap of 5.5 eV, has (+1/0) unsettled at 0.94 eV; (0/−1) at 2.27 eV. That puts (0/−1) 3.24 eV below HSE06's conduction-band bottom. That study's energy at a charge of 0 isn't plain r²SCAN's, whose self-interaction tends to spread a carrier. The trapped hole's energy is taken from its orbital, as calculated in the same structure without that carrier.", "At a charge of +1, it has 4 N at 1.99 to 2.25 Å, where B had 3 N at 1.44 Å, and lies 1.1 Å off the site. At a charge of 0, with one unpaired electron and 48% of the atoms' spin on one Pb and one N, it has 3 N at 2.06 Å, where B had 3 N at 1.44 Å, and lies 1.0 Å off the site. At a charge of −1, it has 3 N at 2.12 to 2.34 Å, where B had 3 N at 1.44 Å, and lies 0.9 Å off the site, and one N atom has moved 1.1 Å off its site. At a charge of −2, with one unpaired electron and 40% of the atoms' spin on one Pb, it has 3 N at 2.15 to 2.50 Å, where B had 3 N at 1.44 Å, and lies 0.9 Å off the site, and 2 N atoms have moved 1.1 Å off their sites.", "The defect's own relaxation in DD-RSH-CAM gained 0.11 eV at +1, 0.11 eV at 0, 0.12 eV at −1, 0.12 eV at −2 and 0.12 eV at −3. With self-interaction taken out, the study in r²SCAN traps a hole 2.27 eV from the valence-band top, at a charge of 0. Methods can differ by half an eV or more on such a carrier, even on one structure.", "At a charge of 0 the defect can capture an electron from the conduction-band bottom, which frees 3.72 eV. The atoms then move, by 6.5 amu^½ Å in mass-weighted distance, and give 0.65 eV to phonons, so the emission peaks at 3.07 eV. That relaxation includes its change of +0.09 eV from the first supercell to the larger one in r²SCAN+rVV10. Of the first supercell's 0.56 eV, 0.18 eV is the correction for the cell's size, mostly for the ions' polarisation beyond it. The motion and its forces are only those within the cell. By the forces that set off that motion, the phonons' mean energy is 111 meV. That makes the band 0.63 eV wide at half its height in the cold, and 0.64 eV at 300 K. The two states' parabolas cross 3.6 eV up, which is the classical barrier to capture without light. Any error in DD-RSH-CAM's gap passes into these energies. Stiff modes rule the phonons' mean energy, and far softer ones the atoms' motion, so that Huang–Rhys factor can't be trusted. This hybrid's light, as it's calculated here, wasn't checked against measurement.", "Each layer's mean position in its plane was held, since in a supercell one defect can make whole layers slide, as it couldn't in a large crystal. Spin–orbit coupling is left out, and could move a level in the 6p shell of Pb by half an eV or more, though hardly one in its 6s shell. That near the conduction-band bottom, and at so high a charge, (−1/−2) may not lie in the gap at all, given the error of the correction for the cell's size."]}, "run_times": ["HSE06 single point, with a search for lower states, in our DFT code (96 atoms): 127 s on 8 vCPUs (AMD EPYC).", "HSE06 relaxation, with a search for lower states, in our DFT code, 8 runs (96 atoms): 59 to 1,479 s each on 8 vCPUs (AMD EPYC, Intel Xeon).", "HSE06 band edges of the host in our DFT code (4 atoms): 4 s on 16 vCPUs (AMD EPYC).", "DD-RSH-CAM single point, with a search for lower states, in our DFT code (96 atoms): 214 s on 8 vCPUs (AMD EPYC).", "DD-RSH-CAM relaxation, with a search for lower states, in our DFT code, 8 runs (96 atoms): 92 to 2,168 s each on 8 vCPUs (AMD EPYC, Intel Xeon).", "DD-RSH-CAM band edges of the host in our DFT code (4 atoms): 5 s on 16 vCPUs (AMD EPYC).", "HSE06 single point, with a search for lower states, in our DFT code (96 atoms): 9 s on one H200.", "DD-RSH-CAM single point, with a search for lower states, in our DFT code (96 atoms): 10 s on one H200.", "HSE06 single point of a reference in our DFT code, 2 runs (1 to 12 atoms): 19 to 34 s each on 8 vCPUs (AMD EPYC).", "r²SCAN+rVV10 single point, with a search for lower states, in our DFT code, 4 runs (96 atoms): 29 to 48 s each on 8 vCPUs (AMD EPYC).", "r²SCAN+rVV10 single point of a reference in our DFT code, 2 runs (1 to 12 atoms): 3 to 7 s each on 8 vCPUs (AMD EPYC)."]}